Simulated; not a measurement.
{"fragment": "CHC(C)OH", "formula": "C3H2O", "face": "Cu(111)", "about": "Part of a network of reactions for the thermal atomic layer deposition of Cu on itself. The slab was cut from the crystal at rev-vdW-DF2's lattice (a = 3.608 Å), and is 6.2 Å thick, with its lowest 50% of atoms held. In rev-vdW-DF2's tests of this slab with Cl, CO and an adatom, a finer k-mesh than the energies' moved an energy of adsorption by up to 0.02 eV (1.4%), a wider cell (where the site was the same) by 0.03 eV (2.2%), and more held layers by 0.04 eV (3.0%), where the percentages are of those energies' mean size.", "method": "Plane-wave PAW DFT. rev-vdW-DF2 made the structures and vibrations, from starts that learned potentials proposed, and r²SCAN+rVV10, optB88-vdW and RPBE are single points on those structures. optB88-vdW is close kin to rev-vdW-DF2, so their agreement shows little, and RPBE has no dispersion, so it binds large fragments too weakly. A star marks what is adsorbed. Each fragment is alone in its cell on a clean face, where a film that grows is crowded and rough. Energies are electronic, with no zero-point energy unless they say so. The slab is Cu64, with its lowest 32 atoms held, in a cell of 0.90 nm² by 22.5 Å, with a dipole correction. Its k-mesh is 2×2 shifted for structures and 4×4 shifted for energies, which are extrapolated from a Gaussian smearing of 0.2 eV. Each energy had a search for lower electronic states. rev-vdW-DF2's also tested for a magnet, and the other methods have spin only where it found one. Free molecules and solids were relaxed in rev-vdW-DF2 too, in cells and meshes of their own, and each method has one cutoff for them and the slab. Atoms count as bonded within 1.22 times the sum of their covalent radii plus 0.1 Å, and hollows of different stacking aren't told apart. Wavenumbers are with the slab held still, so by the reduced mass the stretch of a bond to one of its atoms is too low, by up to about half where that atom is much the lighter.", "search": "The learned potential PET-MAD relaxed 112 starts, which were made by docking it at random sites. It then tried 64 changes to the lowest. Another learned potential relaxed 144 more starts. DFT relaxed 4 of the proposed structures.", "known_errors": ["Against 9 binding energies of H, O and small molecules on Ru, Rh and Ir, derived from measurements, the mean absolute error was 0.33 eV (29% of the mean size) in rev-vdW-DF2, 0.49 (43%) in r²SCAN+rVV10, 0.33 (29%) in optB88-vdW and 0.29 (25%) in RPBE. In rev-vdW-DF2, all of them were too strong. RPBE's error is mostly that of NH₃ and two alkanes, which it binds too weakly or not at all. In rev-vdW-DF2, 7 differences between them of over 0.2 eV (0.61 on average) were 25% off, and 100% had the right sign. So rev-vdW-DF2 missed our pass mark (0.2 eV and 25%, with differences under 50% off and 85% right in sign). Trends between faces are barely tested. No measured case had a halogen, a precursor or a large ligand, or was on Mo or a compound.", "A random 75 early fragments were searched again, about three times as hard and from another seed. In rev-vdW-DF2 that found a state over 0.1 eV lower (3% of a mean formation energy) in 6 of them, by at most 0.8 eV. The larger ones among them had had about 50 to 65 starts on PET-MAD, where later ones have 112."], "first_starts_that_became_something_else_on_PET-MAD": {"cyclo[C(OH)CCH]*": 6, "CCHCOH*": 1}, "formation_energy_eV": {"reaction": "3 CH4(g) + H2O(g) → CHC(C)OH* + 6 H2(g)", "rev-vdW-DF2": 6.03, "r²SCAN+rVV10": 6.22, "optB88-vdW": 6.06, "RPBE": 7.27, "range": "1.24 eV, 19% of their mean size (0.19 eV without RPBE)", "signs": "agree"}, "in_rev-vdW-DF2": {"bonded": "C to 3 Cu (×2); C to 1 Cu", "bonds_to_the_slab_Å": {"C1–Cu(s)": [1.9, 1.9, 2.03], "C2–Cu(s)": [2.25], "C3–Cu(s)": [2.0, 2.18, 2.25]}, "own_bonds_Å": {"C1–C2": 1.43, "C2–C3": 1.42, "C3–H4": 1.1, "C2–O5": 1.36, "O5–H6": 0.98}, "bader_charge_e": -0.9, "bader_charges_e": {"C1": -0.57, "C2": 0.51, "C3": -0.39, "H4": 0.05, "O5": -1.06, "H6": 0.56}, "work_function_eV": {"clean": 5.02, "with_it": 4.8}, "d_band_centre_of_the_bonded_atoms_when_clean_eV": -2.44, "largest_move_of_a_slab_atom_Å": 0.19, "wavenumbers_cm-1": "65 156 207 264 295 390 492 543 584 612 712 942 1067 1131 1292 1350 2943 3587", "poses_and_their_eV_above_it_on_the_structures_mesh": [["C to 3 Cu (×2); C to 1 Cu", 0.0], ["C to 3 Cu (×2); C to 1 Cu", 0.07], ["C to 3 Cu (×2); C to 1 Cu", 0.16], ["C to 3 Cu (×2); C to 1 Cu", 0.22]], "structure_Å": "C1 0.00 0.00 1.20; C2 1.12 0.19 2.06; C3 2.45 -0.04 1.58; H4 3.22 0.27 2.32; O5 0.96 0.73 3.30; H6 0.00 0.85 3.44; Cu(s) -0.09 -1.47 0.00; Cu(s) -1.36 0.84 0.18; Cu(s) 1.27 0.98 -0.04; Cu(s) 3.76 0.83 0.07; Cu(s) 2.54 -1.41 0.14"}, "run_times": ["a search for a fragment's poses with the learned potential PET-MAD (70 atoms): 337 s on 16 vCPUs (AMD EPYC).", "relaxations with a learned potential, and not DFT (70 atoms): 26 s on one shared H100.", "rev-vdW-DF2 relaxation of a slab, 5 runs (64 to 70 atoms): 33 to 170 s each on 16 vCPUs (AMD EPYC, Intel Xeon).", "rev-vdW-DF2 single point on a slab, with a search for lower electronic states, 3 runs (64 to 70 atoms): 61 to 512 s each on 16 vCPUs (AMD EPYC, Intel Xeon).", "r²SCAN+rVV10 single point on a slab, with a search for lower electronic states, 2 runs (64 to 70 atoms): 156 to 266 s each on 16 vCPUs (AMD EPYC, Intel Xeon).", "optB88-vdW single point on a slab, with a search for lower electronic states, 2 runs (64 to 70 atoms): 51 to 80 s each on 16 vCPUs (AMD EPYC, Intel Xeon).", "RPBE single point on a slab, with a search for lower electronic states, 2 runs (64 to 70 atoms): 42 to 57 s each on 16 vCPUs (AMD EPYC).", "rev-vdW-DF2 force constants of an adsorbate by finite differences in the DFT code (70 atoms): 378 s on 16 vCPUs (AMD EPYC)."]}